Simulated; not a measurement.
{"formula": "MnPd", "space_group": "P4/mmm", "property": "surface energy and work function", "of": {"face": "(0 0 1)", "termination": "half a plane of Mn, with Pd at 1.81 Å beneath it as cut"}, "method": {"name": "r²SCAN on a slab", "program": "dft", "known_error": "In our r²SCAN tests on four faces of Fe and Ni, work functions were 0.25 to 1.0 eV too low, and Fe's mean surface energy matched measurement; other magnets' are untested."}, "notes": ["The slab was started in the crystal's magnetic order, and no other was tried at the face.", "The surface stress is rough: in our test on one face of a metal, it went from 0.8 to 1.9 N/m with the mesh and the thickness.", "The moments are sizes, for each element's outermost atoms, however deep those lie. Each is within a sphere whose radius is about 0.4 of its atom's shortest bond, so a change in that bond at the face changes the value by that alone.", "The cut leaves half of one plane on each side, and a face that ends in a whole plane can have very different values.", "The cut breaks 49.4 Mn–Pd (2.71 Å) and 12.3 Mn–Mn (2.85 Å) bonds per nm², for the two new faces together.", "The slab is bare and stoichiometric. A learned potential (PET-OMat) chose its cut and starting positions, from which r²SCAN relaxed it. A reconstruction may have been missed, and no other thickness was tried.", "The remaining notes are on the crystal's structure and ground state.", "r²SCAN can give a metal moments that are too large, or that the real one lacks, and can choose the wrong order.", "r²SCAN's large moments on Mn made several metals' volumes over 5% too large in our tests."], "values": {"surface_energy_J_per_m2": 2.16, "work_function_eV": 3.85, "tensile_surface_stress_averaged_over_directions_N_per_m": 0.4, "outer_atoms_move_out_from_slab_middle_A": {"Mn": -0.24}, "moment_within_spheres_of_topmost_atoms_μB": {"Mn": 4.28}, "their_moment_within_spheres_in_the_crystal_μB": {"Mn": 4.12}}, "structure": {"cell": {"a": 2.847, "c": 3.626}, "sites": [["Mn", "1a", 0, 0, 0], ["Pd", "1d", 0.5, 0.5, 0.5]], "relaxed_in": "r²SCAN", "starting_structure": "a measured one from the Crystallography Open Database", "slab": {"atoms": 32, "thickness_A": 14.5, "surface_cell": {"a": 5.69, "b": 5.69, "gamma": 90.0}}}, "ground_state": {"method": "r²SCAN", "program": "dft", "energy_above_hull_meV_per_atom": 0, "magnetic_order": "antiferromagnetic"}, "notes_on_the_results": {"notes": ["Another cut of this face gives 1.93 J/m², as the mean of its two sides."]}, "run_times": {"this_property": ["The learned potential PET-OMat, first guess at the structure, which DFT may not use (4 atoms): 8 s on 4 vCPUs (AMD EPYC).", "The learned potential PET-OMat, screening and relaxations of candidate slabs, 3 runs (at most 96 atoms): from 24 s (1 face) to 1.8 min (12 faces) on 16 vCPUs (AMD EPYC), summing to 2.6 min.", "r²SCAN relaxation in a fixed cell, 5 runs (spin-polarised, cell with vacuum): from 98 s (16 atoms, 81 k-points, 3 steps) to 20 min (32 atoms, 40 k-points, 4 steps) on 16 vCPUs (AMD EPYC), summing to 32 min.", "r²SCAN single point, 7 runs (spin-polarised): from 45 s (8 atoms, 1,800 k-points) to 8.5 min (32 atoms, 75 k-points, cell with vacuum) on 16 vCPUs (AMD EPYC), summing to 22 min.", "r²SCAN single point, 3 runs (4 atoms, spin-polarised): from 31 s (3,528 k-points) to 82 s (3,450 k-points) on 4 vCPUs (AMD EPYC), summing to 3.1 min.", "Together these used 15 vCPU-hours.", "These runs were for 5 cuts of its faces together."]}}